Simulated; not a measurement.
{"material": "LaGaO₃/KNbO₃ on KNbO₃(001)", "family": "junctions of perovskite oxides", "design": {"substrate": "KNbO3", "face": "001", "first": "LaGaO3", "second": "KNbO3"}, "junction": "LaGaO₃/KNbO₃ on KNbO₃(001)", "structure": "perovskite", "substrate": "KNbO₃", "face": "(001)", "method": {"program": "dft", "version": "0.2.0 for most permittivities and relaxations of superlattices", "settings": "PAW at 520 eV. Each layer is relaxed in r²SCAN as a strained bulk crystal. Its band edges are those of a dielectric-dependent hybrid, which is PBE0 with its share of exact exchange set once to the inverse of the layer's electronic permittivity in r²SCAN. r²SCAN adds the shifts from a finer k-mesh and from spin–orbit coupling. The potentials at the atoms of an r²SCAN superlattice line up the two layers, whose middles are held while the interfaces relax, and the barriers are the mean of its two interfaces'."}, "check_against_measurements": {"summary": "The barrier for holes was compared with five measured junctions (Schafranek et al., 2011; Treske et al., 2015; Baniecki et al., 2017; Kim et al., 2019; Hoffmann et al., 2026), which are too few for a verdict. Two of the five are photoemission values that their authors think 0.3 and 0.4 eV too small, and two more junctions were left out since laboratories disagree. Its mean error was 0.58 eV in a value, more than the measured values' mean size of 0.34 eV, and 0.43 eV in a change between two junctions, which beats predicting no change (0.73 eV) only through one of the five. Two barriers calculated as 1.1 eV were measured as 0.16 and 0.30 eV, and one calculated as −0.54 eV as 0.15 eV. HSE06, which hadn't been chosen beforehand, did better on the same five, with 0.37 eV in a value and 0.16 eV in a change. The barrier for electrons did worse than predicting no change, with a mean error of 1.2 eV on six junctions, whose values were derived from valence offsets and gaps, or from tunnelling fits that their authors call underestimates (Kim et al., 2017 and 2019; Cho et al., 2021). Alloys and the gaps are unchecked.", "properties": {"barrier for holes": {"bar": "missed, with too few cases, an error in a change of 0.43 eV, against a bar of 0.35 and 0.73 for predicting no change, and an error in a value of 0.58 eV, against a bar of 0.17", "least_change_taken_as_resolved": "0.75 eV"}}, "failed": {"barrier for electrons": "an error in a change of 0.83 eV, against a bar of 0.13 and 0.27 for predicting no change"}}, "warnings": "An alloy is one small ordered cell, the interfaces are undoped, and the atoms don't vibrate. Whether a layer could be grown, or would relax its strain, separate or take another structure, is untested. Each bulk layer keeps a centre of inversion, so a ferroelectric is calculated unpolarised. The superlattice's free planes can polarise. In five junctions with a titanate, barring their moves in the plane changed the r²SCAN line-up by up to 0.05 eV. Relaxed in the DFT code's r²SCAN, eleven alloys' lattice constants lay from 0.1% below to 0.8% above the interpolated ones, so an alloy's strains can be out by that much. Two B cations in equal amounts are in rock-salt order, whose gap may be far from a random alloy's. The layers share an AO plane at one interface and a BO₂ plane at the other, and the barriers are the mean of the two. Those planes leave no charge even where the cations' valences differ, so any electron gas is left out.", "definitions": "The barrier for electrons is the second layer's conduction edge less the first's, and that for holes is the first's valence edge less the second's. Of the four methods, the last is the result, and the only one that the check against measurements speaks of. The substrate only sets the lattice in the plane. Strain is positive under tension, against a lattice that in an alloy is interpolated linearly between calculated ones.", "barriers_from_the_first_layer_into_the_second_eV": {"r²SCAN": {"electrons": -2.238, "holes": 0.141}, "HSE06": {"electrons": -2.323, "holes": 0.087}, "dielectric-dependent hybrid": {"electrons": -2.36, "holes": -0.147}, "that hybrid with spin–orbit coupling": {"electrons": -2.402, "holes": -0.151}}, "calculated_alignment": "straddling (type I)", "layers": [{"material": "LaGaO₃", "is_an_ordered_model_of_an_alloy": false, "strains_along_the_cell_vectors_in_the_plane_percent": [2.6, 2.6], "principal_strains_in_the_plane_percent": [2.6, 2.6], "strain_along_the_growth_percent": -2.21, "mean_bonds_A": {"Ga–O": 2.004}, "mean_B_O_B_angles_degrees": {"in the plane": 159.6, "across the plane": 154.6}, "electronic_permittivity_r2scan": 4.66, "share_of_exact_exchange": 0.215, "orbitals_of_the_edges_r2scan": {"valence": {"O 2p": 0.937, "La 5p": 0.014, "La 5d": 0.034, "La 4f": 0.01}, "conduction": {"O 2s": 0.249, "O 2p": 0.105, "Ga 4s": 0.51, "La 5s": 0.013, "La 6s": 0.08, "La 5d": 0.037, "La 4f": 0.006}}, "gap_eV": {"r²SCAN": 4.045, "HSE06": 5.065, "dielectric-dependent hybrid": 5.442, "that hybrid with spin–orbit coupling": 5.442}, "structure_before_relaxing_A": {"symbols": ["O", "O", "O", "O", "O", "O", "O", "O", "O", "O", "O", "O", "Ga", "Ga", "Ga", "Ga", "La", "La", "La", "La"], "cell": [[5.652, 0.0, 0.0], [0.0, 5.652, 0.0], [0.0, 0.0, 7.671139]], "positions": [[1.2717, 1.5543, -0.191801], [4.0977, 1.2717, 0.191801], [1.5543, 4.3803, -0.191801], [4.3803, 4.0977, 0.191801], [0.282567, 0.0, 1.917785], [2.543433, 2.826, 1.917785], [1.2717, 1.5543, 4.02737], [4.0977, 1.2717, 3.643769], [1.5543, 4.3803, 4.02737], [4.3803, 4.0977, 3.643769], [-0.282567, 0.0, 5.753354], [3.108567, 2.826, 5.753354], [0.0, 0.0, 0.0], [2.826, 2.826, 0.0], [0.0, 0.0, 3.835569], [2.826, 2.826, 3.835569], [2.826, 0.0, 1.917785], [0.0, 2.826, 1.917785], [2.826, 0.0, 5.753354], [0.0, 2.826, 5.753354]]}, "structure_after_relaxing_A": {"symbols": ["O", "O", "O", "O", "O", "O", "O", "O", "O", "O", "O", "O", "Ga", "Ga", "Ga", "Ga", "La", "La", "La", "La"], "cell": [[5.652, 0.0, 0.0], [0.0, 5.652, 0.0], [0.0, 0.0, 7.617828]], "positions": [[1.273269, 1.559259, 7.3205], [4.099269, 1.266741, 0.297328], [1.552731, 4.385259, 7.3205], [4.378731, 4.092741, 0.297328], [0.421937, 0.079535, 1.904457], [2.404063, 2.905535, 1.904457], [1.273269, 1.559259, 4.106242], [4.099269, 1.266741, 3.511586], [1.552731, 4.385259, 4.106242], [4.378731, 4.092741, 3.511586], [5.230063, -0.079535, 5.713371], [3.247937, 2.746465, 5.713371], [-0.0, -0.0, 0.0], [2.826, 2.826, 0.0], [0.0, -0.0, 3.808914], [2.826, 2.826, 3.808914], [2.856132, -0.154078, 1.904457], [-0.030132, 2.671922, 1.904457], [2.795868, 0.154078, 5.713371], [0.030132, 2.980078, 5.713371]]}}, {"material": "KNbO₃", "is_an_ordered_model_of_an_alloy": false, "strains_along_the_cell_vectors_in_the_plane_percent": [0.0, 0.0], "principal_strains_in_the_plane_percent": [0.0, 0.0], "strain_along_the_growth_percent": 0.0, "mean_bonds_A": {"Nb–O": 1.998}, "mean_B_O_B_angles_degrees": {"in the plane": 180.0, "across the plane": 180.0}, "electronic_permittivity_r2scan": 5.73, "share_of_exact_exchange": 0.174, "orbitals_of_the_edges_r2scan": {"valence": {"O 2p": 1.0}, "conduction": {"Nb 4d": 1.0}}, "gap_eV": {"r²SCAN": 1.947, "HSE06": 2.828, "dielectric-dependent hybrid": 2.934, "that hybrid with spin–orbit coupling": 2.889}, "structure_before_relaxing_A": {"symbols": ["O", "O", "O", "O", "O", "O", "O", "O", "O", "O", "O", "O", "Nb", "Nb", "Nb", "Nb", "K", "K", "K", "K"], "cell": [[5.652, 0.0, 0.0], [0.0, 5.652, 0.0], [0.0, 0.0, 7.992]], "positions": [[1.2717, 1.5543, -0.199828], [4.0977, 1.2717, 0.199828], [1.5543, 4.3803, -0.199828], [4.3803, 4.0977, 0.199828], [0.28256, 0.0, 1.998], [2.54344, 2.826, 1.998], [1.2717, 1.5543, 4.195828], [4.0977, 1.2717, 3.796172], [1.5543, 4.3803, 4.195828], [4.3803, 4.0977, 3.796172], [-0.28256, 0.0, 5.994], [3.10856, 2.826, 5.994], [0.0, 0.0, 0.0], [2.826, 2.826, 0.0], [0.0, 0.0, 3.996], [2.826, 2.826, 3.996], [2.826, 0.0, 1.998], [0.0, 2.826, 1.998], [2.826, 0.0, 5.994], [0.0, 2.826, 5.994]]}, "structure_after_relaxing_A": {"symbols": ["O", "O", "O", "O", "O", "O", "O", "O", "O", "O", "O", "O", "Nb", "Nb", "Nb", "Nb", "K", "K", "K", "K"], "cell": [[5.652, 0.0, 0.0], [0.0, 5.652, 0.0], [0.0, 0.0, 7.992261]], "positions": [[1.413109, 1.412932, 7.992041], [4.239109, 1.413068, 0.00022], [1.412891, 4.238932, 7.992041], [4.238891, 4.239068, 0.00022], [-0.000508, -0.000347, 1.998065], [2.826508, 2.825653, 1.998065], [1.413109, 1.412932, 3.99635], [4.239109, 1.413068, 3.99591], [1.412891, 4.238932, 3.99635], [4.238891, 4.239068, 3.99591], [5.652508, 0.000347, 5.994196], [2.825492, 2.826347, 5.994196], [0.0, -0.0, 0.0], [2.826, 2.826, 0.0], [0.0, -0.0, 3.99613], [2.826, 2.826, 3.99613], [2.825328, -0.000307, 1.998065], [0.000672, 2.825693, 1.998065], [2.826672, 0.000307, 5.994196], [-0.000672, 2.826307, 5.994196]]}}], "superlattice": {"thicknesses_A": {"KNbO₃": 22.0, "LaGaO₃": 24.8}, "atoms_held": [1, 3, 6, 8, 11, 14, 17, 20, 23, 26, 29, 31, 34, 36, 39, 42, 45, 48, 51, 53, 56, 59, 63, 66, 70, 73, 76, 79, 82, 85, 89, 92, 95, 98, 102, 105, 108, 111, 115, 118], "structure_before_relaxing_A": {"symbols": ["O", "O", "O", "O", "O", "O", "O", "O", "O", "O", "O", "O", "O", "O", "O", "O", "O", "O", "O", "O", "O", "O", "O", "O", "O", "O", "O", "O", "O", "O", "O", "O", "O", "Nb", "Nb", "Nb", "Nb", "Nb", "Nb", "Nb", "Nb", "Nb", "Nb", "Nb", "K", "K", "K", "K", "K", "K", "K", "K", "K", "K", "K", "O", "O", "O", "O", "O", "O", "O", "O", "O", "O", "O", "O", "O", "O", "O", "O", "O", "O", "O", "O", "O", "O", "O", "O", "O", "O", "O", "O", "O", "O", "O", "O", "O", "O", "O", "O", "O", "O", "O", "Ga", "Ga", "Ga", "Ga", "Ga", "Ga", "Ga", "Ga", "Ga", "Ga", "Ga", "Ga", "Ga", "La", "La", "La", "La", "La", "La", "La", "La", "La", "La", "La", "La", "La"], "cell": [[5.652, 0.0, 0.0], [0.0, 5.652, 0.0], [0.0, 0.0, 46.736659]], "positions": [[1.413109, 1.412932, 46.736439], [1.413109, 1.412932, 7.992041], [1.413109, 1.412932, 15.984302], [4.239109, 1.413068, 7.992481], [4.239109, 1.413068, 15.984742], [1.412891, 4.238932, 46.736439], [1.412891, 4.238932, 7.992041], [1.412891, 4.238932, 15.984302], [4.238891, 4.239068, 7.992481], [4.238891, 4.239068, 15.984742], [5.651492, 5.651653, 1.998065], [5.651492, 5.651653, 9.990326], [5.651492, 5.651653, 17.982587], [2.826508, 2.825653, 1.998065], [2.826508, 2.825653, 9.990326], [2.826508, 2.825653, 17.982587], [1.413109, 1.412932, 3.99635], [1.413109, 1.412932, 11.988611], [1.413109, 1.412932, 19.980872], [4.239109, 1.413068, 3.99591], [4.239109, 1.413068, 11.988171], [4.239109, 1.413068, 19.980432], [1.412891, 4.238932, 3.99635], [1.412891, 4.238932, 11.988611], [1.412891, 4.238932, 19.980872], [4.238891, 4.239068, 3.99591], [4.238891, 4.239068, 11.988171], [4.238891, 4.239068, 19.980432], [0.000508, 0.000347, 5.994196], [0.000508, 0.000347, 13.986457], [2.825492, 2.826347, 5.994196], [2.825492, 2.826347, 13.986457], [2.825492, 2.826347, 21.978718], [-0.0, -0.0, 0.0], [-0.0, -0.0, 7.992261], [-0.0, -0.0, 15.984522], [2.826, 2.826, 7.992261], [2.826, 2.826, 15.984522], [-0.0, -0.0, 3.99613], [-0.0, -0.0, 11.988391], [-0.0, -0.0, 19.980652], [2.826, 2.826, 3.99613], [2.826, 2.826, 11.988391], [2.826, 2.826, 19.980652], [2.825328, 5.651693, 1.998065], [2.825328, 5.651693, 9.990326], [2.825328, 5.651693, 17.982587], [0.000672, 2.825693, 1.998065], [0.000672, 2.825693, 9.990326], [0.000672, 2.825693, 17.982587], [2.826672, 0.000307, 5.994196], [2.826672, 0.000307, 13.986457], [5.651328, 2.826307, 5.994196], [5.651328, 2.826307, 13.986457], [5.651328, 2.826307, 21.978718], [1.273269, 1.559259, 23.585847], [1.273269, 1.559259, 31.203675], [1.273269, 1.559259, 38.821503], [4.099269, 1.266741, 24.180503], [4.099269, 1.266741, 31.798331], [4.099269, 1.266741, 39.416159], [4.099269, 1.266741, 0.297328], [1.552731, 4.385259, 23.585847], [1.552731, 4.385259, 31.203675], [1.552731, 4.385259, 38.821503], [4.378731, 4.092741, 24.180503], [4.378731, 4.092741, 31.798331], [4.378731, 4.092741, 39.416159], [4.378731, 4.092741, 0.297328], [0.421937, 0.079535, 25.787632], [0.421937, 0.079535, 33.40546], [0.421937, 0.079535, 41.023288], [2.404063, 2.905535, 25.787632], [2.404063, 2.905535, 33.40546], [2.404063, 2.905535, 41.023288], [1.273269, 1.559259, 27.989417], [1.273269, 1.559259, 35.607245], [1.273269, 1.559259, 43.225073], [4.099269, 1.266741, 27.394761], [4.099269, 1.266741, 35.012589], [4.099269, 1.266741, 42.630417], [1.552731, 4.385259, 27.989417], [1.552731, 4.385259, 35.607245], [1.552731, 4.385259, 43.225073], [4.378731, 4.092741, 27.394761], [4.378731, 4.092741, 35.012589], [4.378731, 4.092741, 42.630417], [5.230063, 5.572465, 21.978718], [5.230063, 5.572465, 29.596546], [5.230063, 5.572465, 37.214374], [5.230063, 5.572465, 44.832202], [3.247937, 2.746465, 29.596546], [3.247937, 2.746465, 37.214374], [3.247937, 2.746465, 44.832202], [-0.0, -0.0, 23.883175], [-0.0, -0.0, 31.501003], [-0.0, -0.0, 39.118831], [2.826, 2.826, 23.883175], [2.826, 2.826, 31.501003], [2.826, 2.826, 39.118831], [2.826, 2.826, 0.0], [-0.0, -0.0, 27.692089], [-0.0, -0.0, 35.309917], [-0.0, -0.0, 42.927745], [2.826, 2.826, 27.692089], [2.826, 2.826, 35.309917], [2.826, 2.826, 42.927745], [2.856132, 5.497922, 25.787632], [2.856132, 5.497922, 33.40546], [2.856132, 5.497922, 41.023288], [5.621868, 2.671922, 25.787632], [5.621868, 2.671922, 33.40546], [5.621868, 2.671922, 41.023288], [2.795868, 0.154078, 21.978718], [2.795868, 0.154078, 29.596546], [2.795868, 0.154078, 37.214374], [2.795868, 0.154078, 44.832202], [0.030132, 2.980078, 29.596546], [0.030132, 2.980078, 37.214374], [0.030132, 2.980078, 44.832202]]}, "structure_after_relaxing_A": {"symbols": ["O", "O", "O", "O", "O", "O", "O", "O", "O", "O", "O", "O", "O", "O", "O", "O", "O", "O", "O", "O", "O", "O", "O", "O", "O", "O", "O", "O", "O", "O", "O", "O", "O", "Nb", "Nb", "Nb", "Nb", "Nb", "Nb", "Nb", "Nb", "Nb", "Nb", "Nb", "K", "K", "K", "K", "K", "K", "K", "K", "K", "K", "K", "O", "O", "O", "O", "O", "O", "O", "O", "O", "O", "O", "O", "O", "O", "O", "O", "O", "O", "O", "O", "O", "O", "O", "O", "O", "O", "O", "O", "O", "O", "O", "O", "O", "O", "O", "O", "O", "O", "O", "Ga", "Ga", "Ga", "Ga", "Ga", "Ga", "Ga", "Ga", "Ga", "Ga", "Ga", "Ga", "Ga", "La", "La", "La", "La", "La", "La", "La", "La", "La", "La", "La", "La", "La"], "cell": [[5.652, 0.0, 0.0], [0.0, 5.652, 0.0], [0.0, 0.0, 46.736659]], "positions": [[1.412927, 1.407255, 46.483506], [1.413109, 1.412932, 7.992041], [1.412076, 1.409021, 15.969247], [4.239109, 1.413068, 7.992481], [4.240692, 1.409702, 15.999926], [1.399494, 4.26123, 46.472871], [1.412891, 4.238932, 7.992041], [1.41249, 4.235668, 15.969895], [4.238891, 4.239068, 7.992481], [4.240678, 4.234734, 16.000357], [5.750566, 5.654501, 1.997744], [5.651492, 5.651653, 9.990326], [5.703893, 5.644905, 17.98514], [2.751129, 2.83888, 2.016783], [2.826508, 2.825653, 9.990326], [2.770233, 2.81725, 17.979608], [1.405439, 1.412959, 4.024051], [1.413109, 1.412932, 11.988611], [1.464988, 1.355236, 20.108044], [4.247548, 1.412679, 3.969041], [4.239109, 1.413068, 11.988171], [4.236677, 1.389226, 19.918224], [1.405976, 4.253533, 4.027972], [1.412891, 4.238932, 11.988611], [1.46077, 4.269465, 20.104571], [4.246366, 4.254916, 3.971681], [4.238891, 4.239068, 11.988171], [4.232253, 4.244027, 19.914973], [-0.013158, 0.004863, 6.0002], [0.000508, 0.000347, 13.986457], [2.836938, 2.829206, 6.005782], [2.825492, 2.826347, 13.986457], [2.994779, 2.819443, 21.906696], [-0.048276, 0.029217, 0.102959], [0.0, 0.0, 7.992261], [0.0049, -0.003065, 15.977832], [2.826, 2.826, 7.992261], [2.822695, 2.822766, 15.982543], [0.009631, 0.009623, 4.057584], [0.0, 0.0, 11.988391], [0.003877, -0.014495, 19.988038], [2.823729, 2.83668, 3.930569], [2.826, 2.826, 11.988391], [2.858827, 2.811509, 19.994384], [2.824599, 5.667695, 2.006822], [2.825328, 5.651693, 9.990326], [2.829314, 5.644057, 17.960465], [-0.003296, 2.843748, 2.009997], [0.000672, 2.825693, 9.990326], [0.004768, 2.818481, 17.970008], [2.829178, 0.004067, 5.998518], [2.826672, 0.000307, 13.986457], [5.649995, 2.830075, 5.998529], [5.651328, 2.826307, 13.986457], [5.674636, 2.804482, 22.041669], [1.533351, 1.303585, 23.705622], [1.273269, 1.559259, 31.203675], [1.274467, 1.556271, 38.82505], [4.221208, 1.352055, 24.100511], [4.099269, 1.266741, 31.798331], [4.100428, 1.264792, 39.416826], [4.283309, 1.442203, 0.04657], [1.518922, 4.298428, 23.707566], [1.552731, 4.385259, 31.203675], [1.551882, 4.381432, 38.822265], [4.230065, 4.251142, 24.106677], [4.378731, 4.092741, 31.798331], [4.37769, 4.090541, 39.416851], [4.23365, 4.286093, 0.031178], [0.374766, 0.064105, 25.807007], [0.421937, 0.079535, 33.40546], [0.413401, 0.074118, 41.008735], [2.436033, 2.864278, 25.805654], [2.404063, 2.905535, 33.40546], [2.414993, 2.907746, 41.020412], [1.25593, 1.581824, 27.976124], [1.273269, 1.559259, 35.607245], [1.22747, 1.593191, 43.190948], [4.086712, 1.253639, 27.40978], [4.099269, 1.266741, 35.012589], [4.059105, 1.220442, 42.65808], [1.589783, 4.416101, 27.975997], [1.552731, 4.385259, 35.607245], [1.596609, 4.424873, 43.197645], [4.421801, 4.055869, 27.39107], [4.378731, 4.092741, 35.012589], [4.422969, 4.046941, 42.668227], [5.422322, 5.633644, 21.913482], [5.233076, 5.566489, 29.597214], [5.230063, 5.572465, 37.214374], [5.332867, 5.624841, 44.788824], [3.2467, 2.7484, 29.600088], [3.247937, 2.746465, 37.214374], [3.167926, 2.761842, 44.821511], [0.042506, -0.039522, 23.898507], [0.0, 0.0, 31.501003], [-0.001346, -0.005122, 39.108706], [2.817361, 2.79445, 23.90253], [2.826, 2.826, 31.501003], [2.82707, 2.821008, 39.113986], [2.830822, 2.863096, 0.050845], [-0.011315, 0.011925, 27.695398], [0.0, 0.0, 35.309917], [0.019455, -0.021482, 42.894694], [2.842313, 2.837925, 27.695509], [2.826, 2.826, 35.309917], [2.802971, 2.809646, 42.926778], [2.821204, 5.556314, 25.793947], [2.856132, 5.497922, 33.40546], [2.857487, 5.479151, 41.016771], [5.634618, 2.711904, 25.733016], [5.621868, 2.671922, 33.40546], [5.621666, 2.654226, 41.017502], [2.855525, -0.023148, 22.190523], [2.79305, 0.166629, 29.596996], [2.795868, 0.154078, 37.214374], [2.828109, 0.098021, 44.832994], [0.034387, 2.988514, 29.579437], [0.030132, 2.980078, 37.214374], [-0.02116, 2.903588, 44.836878]]}}, "run_times": ["r²SCAN relaxation of a strained layer in the DFT code, 4 runs (20 atoms): 16 to 108 s each on 16 vCPUs (AMD EPYC, Intel Xeon).", "r²SCAN bands and permittivity of a strained layer in the DFT code, 2 runs (20 atoms): 78 to 168 s each on 16 vCPUs (Intel Xeon).", "r²SCAN, HSE06, dielectric-dependent hybrid and spin–orbit levels of a strained layer in the DFT code, 2 runs (20 atoms): 92 to 171 s each on 16 vCPUs (AMD EPYC, Intel Xeon).", "r²SCAN relaxation of the superlattice (120 atoms): 293 s on 16 vCPUs (Intel Xeon)."]}